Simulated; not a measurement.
{"formula": "AgHfTeO6", "space_group": "C2/c", "property": "band gap", "method": {"name": "HSE06, without phonons or spin–orbit coupling, but for the values that name the coupling", "program": "dft", "known_error": "We have no test on such magnets, and in our tests on 44 magnetic insulators of 3d metals HSE06 missed the measured gap by 0.7 eV on average."}, "notes": ["Whether the gap is direct is judged in the zone of the magnetic cell, which is twice as large as the crystal's primitive cell and folds its bands.", "That is with the moments along c, and is only an estimate, since a magnet's band edges may be other states in the two methods.", "The remaining notes are on the crystal's structure and ground state.", "r²SCAN can choose the wrong magnetic order, or give one to a crystal that really has none."], "caution": "The crystal's structure or ground state is in some doubt; see the notes after the results.", "structure": {"cell": {"a": 5.194, "b": 9.693, "c": 9.493, "beta": 91.56}, "sites": [["Ag", "4a", 0, 0, 0], ["Hf", "4e", 0, 0.3007, 0.25], ["Te", "4e", 0, 0.6265, 0.25], ["O", "8f", 0.1499, 0.4747, 0.3575], ["O", "8f", 0.1778, 0.239, 0.8601], ["O", "8f", 0.1976, 0.1435, 0.3668]], "relaxed_in": "r²SCAN", "starting_structure": "a calculated one from the Alexandria database"}, "values": {"band_gap_eV": 1.94, "gap_type": "indirect", "least_direct_gap_eV": 2.02, "band_gap_with_spin_orbit_eV": 1.93, "sizes_of_the_largest_moments_within_atomic_spheres_μB": {"Ag": 0.55}}, "ground_state": {"method": "r²SCAN", "program": "dft", "energy_above_hull_meV_per_atom": 80, "band_gap_eV": 0.63, "band_gap_with_spin_orbit_eV": 0.63, "magnetic_order": "antiferromagnetic"}, "notes_on_the_results": {"notes": ["The gap with spin–orbit coupling is HSE06's, less the 0.01 eV that the coupling takes from the gap in r²SCAN on this structure.", "The remaining notes are on the crystal's structure and ground state.", "The crystal's relaxation began in space group P-31c with 18 atoms in the primitive cell, and didn't keep that symmetry.", "Against the structure on which the magnetic orders were first compared, the lowest one's relaxation strains the crystal by up to 4.1% and shifts atoms by up to 0.48 Å."]}, "run_times": {"this_property": ["HSE06 single point with band energies (36 atoms, 16 k-points, bands at 9 k-points, spin-polarised): 1.7 min on 32 vCPUs (AMD EPYC)."]}}